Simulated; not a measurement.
{"formula": "Y3RhSn3", "space_group": "C2/m", "property": "relaxed structure and formation energy", "method": {"name": "r²SCAN", "program": "dft", "known_error": "On alloys and other crystals with few anions or none in our tests, it missed measured formation enthalpies by 0.05 eV per atom and volumes by 1.5% on average. Its competing phases and elements may have used any of our builds. Put on one zero, their energies agreed within 0.13 meV per atom in nine of ten, but about one magnetic run in fifty ended in another state."}, "notes": ["A learned potential took the relaxation's first steps, and DFT finished it. No distortion of lower symmetry was looked for, except any that an order of spins or orbitals brings, so the crystal may be unstable against one.", "The values with spin–orbit coupling rest on a further run, with no atom moved. All the others leave it out.", "The hull is built from a list of measured and predicted phases of these elements, in the same method. Most of those were relaxed by a learned potential and then loosely by DFT, which in a few left the potential's cell as it was.", "In our tests the cohesive energies of 22 transition metals missed by 0.4 eV per atom on average, and a compound carries its elements' errors in proportion.", "The states at the Fermi level are averaged over about 0.1 eV.", "A label such as Y1 counts that element's sites, in the structure's order.", "The formation energy is relative to hcp Y (ferromagnetic in r²SCAN, unlike the real metal; the moments lower that metal by about 40 meV per Y atom), fcc Rh and grey Sn.", "Our list of phases has no other structure of this formula, so none was compared.", "r²SCAN puts grey tin, the reference for Sn, about 0.1 eV per atom too far below white tin, the metal (against the real difference in Mehl et al., arXiv:2010.07168). So a metal's formation energy can be about 0.1 eV too high for each Sn atom, as our fit to measured intermetallics also finds, with a wide scatter. That changes its energy above the hull only where elemental Sn is a competing phase."], "structure": {"cell": {"a": 11.123, "b": 4.479, "c": 14.891, "beta": 109.22}, "sites": [["Y", "4i", 0.0235, 0, 0.3812], ["Y", "4i", 0.0985, 0, 0.9218], ["Y", "4i", 0.2373, 0, 0.2389], ["Rh", "4i", 0.2572, 0, 0.6134], ["Sn", "4i", 0.3535, 0, 0.4627], ["Sn", "4i", 0.3722, 0, 0.9234], ["Sn", "4i", 0.4764, 0, 0.7644]], "relaxed_in": "r²SCAN", "before_relaxation": {"source": "a calculated one from the Alexandria database", "space_group": "C2/m", "cell": {"a": 11.14, "b": 4.499, "c": 14.934, "beta": 109.14}, "sites": [["Y", "4i", 0.0217, 0, 0.3806], ["Y", "4i", 0.0987, 0, 0.9223], ["Y", "4i", 0.2362, 0, 0.2392], ["Rh", "4i", 0.2571, 0, 0.6155], ["Sn", "4i", 0.3534, 0, 0.4635], ["Sn", "4i", 0.3726, 0, 0.9233], ["Sn", "4i", 0.4791, 0, 0.7654]]}}, "values": {"formation_energy_eV_per_atom": -0.882, "energy_above_hull_meV_per_atom": 13, "cohesive_energy_eV_per_atom": 4.82, "band_gap_eV": 0.0, "states_at_fermi_level_per_eV_per_atom": 0.58, "unenhanced_sommerfeld_coefficient_mJ_per_K2_per_mol_of_atoms": 1.37, "density_g_per_cm3": 6.88, "volume_Å3_per_atom": 25.02, "magnetic_order": "none", "formation_energy_with_spin_orbit_eV_per_atom": -0.883, "band_gap_with_spin_orbit_eV": 0.0, "states_at_fermi_level_with_spin_orbit_per_eV_per_atom": 0.58, "dimensions_of_bonding": 3, "is_polar": false, "nearest_neighbours_Å": {"Rh–Sn": 2.63, "Sn–Sn": 2.96, "Y–Sn": 3.04, "Y–Rh": 3.13}, "neighbours": {"Y1": "7 Sn at 3.12 to 3.47 Å, 4 Rh (1 at 3.15, 2 at 3.29 and 1 at 3.58 Å) and 4 Y (1 at 3.67, 1 at 3.74 and 2 at 3.90 Å)", "Y2": "7 Sn at 3.04 to 3.37 Å and 2 Y at 3.69 and 3.71 Å", "Y3": "2 Rh at 3.13 Å, 6 Sn at 3.15 to 3.25 Å and 4 Y (1 at 3.67, 1 at 3.71 and 2 at 3.90 Å)", "Rh": "4 Sn (2 at 2.63, 1 at 2.72 and 1 at 2.79 Å) and 5 Y (2 at 3.13, 1 at 3.15 and 2 at 3.29 Å)", "Sn1": "3 Rh (2 at 2.63 and 1 at 2.79 Å), 1 Sn at 3.08 Å and 6 Y at 3.15 to 3.47 Å", "Sn2": "2 Sn at 2.96 and 3.00 Å and 7 Y at 3.04 to 3.37 Å", "Sn3": "1 Rh at 2.72 Å, 1 Sn at 2.96 Å and 7 Y (2 at 3.12, 3 at 3.20 and 2 at 3.25 Å)"}, "lowest_mixture_of_other_formulas": [{"formula": "YSn", "space_group": "Cmcm", "share_of_atoms": 0.571, "formation_energy_eV_per_atom": -0.853, "structure_is_by_analogy": true}, {"formula": "YRhSn", "space_group": "P-62m", "share_of_atoms": 0.429, "formation_energy_eV_per_atom": -0.951, "structure_is_from": "the Materials Project"}], "energy_above_that_mixture_meV_per_atom": 13}, "notes_on_the_results": {"notes": ["The relaxed crystal is itself among the listed phases, one built by analogy.", "No lower state came from starting with parallel or opposed spins."]}, "run_times": {"relaxation_and_ground_state": ["The learned potential PET-MAD, first guess at the structure, which DFT may not use (14 atoms): 11 s on 4 vCPUs (AMD EPYC).", "r²SCAN single point (14 atoms, 36 k-points, spin-polarised): 36 s on 4 vCPUs (AMD EPYC).", "r²SCAN single point, 11 runs: from 6 s (14 atoms, 120 k-points, light settings) to 50 s (28 atoms, 60 k-points, spin-polarised, light settings) on 16 vCPUs (AMD EPYC), summing to 4.6 min.", "r²SCAN relaxation (14 atoms, 120 k-points, 6 steps): 26 s on 16 vCPUs (AMD EPYC).", "r²SCAN single point with band energies (14 atoms, 144 k-points, bands at 232 k-points): 46 s on 16 vCPUs (AMD EPYC).", "r²SCAN single point with density of states (14 atoms, 98 k-points, 784-point k-mesh for the density of states): 17 s on 16 vCPUs (AMD EPYC).", "r²SCAN+SOC single point with density of states (14 atoms, 98 k-points, 784-point k-mesh for the density of states): 1.7 min on 16 vCPUs (AMD EPYC).", "Together these used 2.1 vCPU-hours."]}}